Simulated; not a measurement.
{"formula": "C14H11Br2N3O2", "space_group": "P-1", "property": "Bader charges", "method": {"name": "r²SCAN+rVV10, with Bader's analysis of the density", "program": "our DFT code", "known_error": "In our tests on over 100 crystals, our DFT code's and VASP's mean charges of an element differed by 0.01 e in the median, and by about 0.3 e at most, in perchlorates, where our DFT code's match a calculation with all the electrons."}, "notes": ["Sites are numbered by element in the order of the structure's list, and are given only where an element's atoms differ by 0.05 e or more.", "A Bader charge is not an oxidation state: in a salt it's usually smaller, and in an alloy it also counts how the atoms share the space.", "Our own script averages the atoms' charges, and gives any maximum of the density on a bond between two like atoms of a non-metal or metalloid to those atoms.", "The remaining notes are on the crystal's structure and ground state.", "In a crystal of molecules, the gap in r²SCAN+rVV10 was typically 35 to 45% narrower than by G₀W₀ in our tests."], "values": {"mean_charges_e": {"C": 0.27, "H": 0.13, "O": -0.96, "N": -1.05, "Br": -0.07}, "charges_of_unlike_sites_e": {"C1": 0.96, "C2": 0.03, "C3": 0.75, "C4": -0.02, "C5": 0.01, "C6": 0.59, "C7": 0.59, "C8": 0.59, "C9": -0.09, "C10": 0.03, "C11": -0.01, "C12": -0.12, "C13": 0.42, "C14": 0.02, "H1": 0.63, "H2": 0.11, "H3": 0.07, "H4": 0.1, "H5": 0.05, "H6": 0.12, "H7": 0.07, "H8": 0.08, "H9": 0.07, "H10": 0.09, "H11": 0.07, "O1": -0.76, "O2": -1.16, "N1": -1.33, "N2": -0.55, "N3": -1.26, "Br1": -0.1, "Br2": -0.04}, "mean_basin_volumes_Å3": {"C": 9.8, "H": 6.2, "O": 14.7, "N": 17.6, "Br": 35.7}}, "structure": {"cell": {"a": 6.958, "b": 7.984, "c": 15.113, "alpha": 77.97, "beta": 86.81, "gamma": 63.68}, "sites": [["C", "2i", 0.0383, 0.0007, 0.1865], ["C", "2i", 0.0162, 0.3752, 0.6299], ["C", "2i", 0.0644, 0.8056, 0.8018], ["C", "2i", 0.1187, 0.6846, 0.968], ["C", "2i", 0.1618, 0.6501, 0.8804], ["C", "2i", 0.1775, 0.5744, 0.4148], ["C", "2i", 0.1764, 0.6613, 0.4865], ["C", "2i", 0.1907, 0.1565, 0.5301], ["C", "2i", 0.2003, 0.2394, 0.6004], ["C", "2i", 0.2082, 0.5378, 0.043], ["C", "2i", 0.3012, 0.4658, 0.8687], ["C", "2i", 0.3427, 0.3563, 0.0293], ["C", "2i", 0.3779, 0.3621, 0.3189], ["C", "2i", 0.3924, 0.3185, 0.9431], ["H", "2i", -0.009, 0.8762, 0.5978], ["H", "2i", 0.0253, 0.4407, 0.6844], ["H", "2i", 0.0127, 0.827, 0.9784], ["H", "2i", 0.1728, 0.5668, 0.1102], ["H", "2i", 0.2791, 0.2855, 0.3275], ["H", "2i", 0.3244, 0.6217, 0.5235], ["H", "2i", 0.3317, 0.0484, 0.5064], ["H", "2i", 0.3404, 0.4384, 0.8012], ["H", "2i", 0.3254, 0.4741, 0.2577], ["H", "2i", 0.502, 0.1768, 0.9339], ["H", "2i", 0.4547, 0.737, 0.6851], ["O", "2i", 0.0203, 0.0715, 0.3441], ["O", "2i", 0.3694, 0.4431, 0.396], ["N", "2i", 0.0033, 0.2086, 0.4877], ["N", "2i", 0.0699, 0.7699, 0.7216], ["N", "2i", 0.1236, 0.8429, 0.1795], ["Br", "2i", 0.4602, 0.1524, 0.1315], ["Br", "2i", 0.472, 0.1707, 0.6534]], "relaxed_in": "r²SCAN+rVV10", "starting_structure": "a measured one from the Crystallography Open Database"}, "ground_state": {"method": "r²SCAN+rVV10", "program": "our DFT code", "energy_above_hull_meV_per_atom": 404, "magnetic_order": "none"}, "notes_on_the_results": {"notes": ["The basins leave out 2% of the cell, where the density is under 0.001 electrons per bohr³."]}, "run_times": {"this_property": ["Our DFT code, r²SCAN+rVV10 single point with Bader charges (64 atoms, 72 k-points): 64 s on 16 vCPUs (Intel Xeon)."]}}